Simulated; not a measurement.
{"formula": "HgCd3Te4", "space_group": "P-43m", "property": "lattice thermal conductivity", "of": {"temperature_K": 300}, "method": {"name": "the phonons' Boltzmann equation with three-phonon, four-phonon and isotope scattering, and wave-like tunnelling between branches, on forces from r²SCAN+rVV10", "program": "The DFT code, phono3py 4.13 and FourPhonon 1.3, with our own scripts for the force constants", "known_error": "In our test of r²SCAN near 300 K on 7 crystals with such strongly damped phonons, it was typically a factor of 1.4 from the measured value, and mostly too low."}, "notes": ["The conductivity is the ordered model's. Scattering by disorder is left out, so the disordered alloy's may be several times lower, above all where it mixes unlike masses.", "The conductivity is a mean over directions, for the perfect lattice as it is at 0 K, whether or not that survives to this temperature.", "The force constants were fitted to the forces in 78 randomly displaced supercells, with Born charges found by perturbation theory with r²SCAN.", "The strongest bonds set the cubic forces' share, which says little of a loosely held atom.", "The carriers' medians are weighted by the heat that each mode carries, and that of the free path needn't be the product of the other two. These medians follow whichever modes still carry the heat, so more scattering can raise them.", "Branches are counted from the lowest at each wavevector.", "The phonons' mesh has 1,331 wavevectors, and a listed mode's share of the heat is that of all its equivalent wavevectors together. The modes nearest Γ also stand for the longer waves that the mesh misses, so their shares, and those of the lowest frequencies, depend on the mesh. The four-phonon rates are sampled at random, so the lifetime and share of a mode that is scattered mostly that way can be far off.", "Tunnelling between branches is in the conductivity, and is left out of the shares of the heat and of the medians. Tunnelling isn't calculated again for any figure in grains, with one isotope or without four-phonon scattering.", "The grains' walls are taken to scatter every phonon.", "Wavevectors q are in the reciprocal axes of the conventional cell.", "The values leave out spin–orbit coupling.", "The remaining notes are on the crystal's structure and ground state.", "The ground state's two gaps alone don't show whether spin–orbit coupling has inverted the bands.", "Without spin–orbit coupling, a narrow gap in r²SCAN+rVV10 of a compound of Sb, Te, Hg or Tl can be too wide as well as too narrow.", "With spin–orbit coupling a gap in r²SCAN+rVV10 is usually too narrow, unless the bands are inverted, so it needn't be nearer the real one than the gap without."], "caution": "Some of these results are doubtful; see the notes after them.", "structure": {"cell": {"a": 6.519}, "sites": [["Hg", "1a", 0, 0, 0], ["Cd", "3c", 0, 0.5, 0.5], ["Te", "4e", 0.2506, 0.2506, 0.2506]], "relaxed_in": "r²SCAN+rVV10", "starting_structure": "an ordered model of a disordered alloy, made by putting other elements into a structure from the Materials Project or the Crystallography Open Database and relaxing it with the learned potential PET-OMat"}, "values": {"conductivity_W_per_m_K": 1.2, "isotopically_pure_conductivity_W_per_m_K": 1.2, "conductivity_in_100_nm_grains_W_per_m_K": 0.9, "lattice_thermal_diffusivity_mm2_per_s": 1.0, "isochoric_heat_capacity_MJ_per_m3_K": 1.17, "heat_carriers": {"median_free_path_nm": 14, "median_speed_km_per_s": 1.5, "median_lifetime_ps": 9.2, "percent_of_heat_capacity_that_carries_half_the_heat": 1.9}, "frequency_below_which_heat_is_carried_cm-1": {"50%": 28, "90%": 79}, "percent_of_heat_by_frequency_cm-1": {"0 to 10": 18, "10 to 20": 24, "20 to 30": 11, "30 to 40": 16, "40 to 50": 7, "50 to 60": 5, "60 to 70": 5, "70 to 80": 5, "80 to 90": 6, "over 90": 4}, "percent_of_heat_by_branch": {"1": 24, "2": 21, "3": 5, "4": 2, "5": 4, "6": 8, "7 to 24": 37}, "modes_that_carry_the_most_heat": [{"branch": 2, "at": "q = (1/11, 0, 0)", "equivalent_wavevectors": 6, "frequency_cm-1": 8, "speed_km_per_s": 1.6, "lifetime_ps": 220, "percent_of_heat": 6.1}, {"branch": 1, "at": "q = (1/11, 0, 0)", "equivalent_wavevectors": 6, "frequency_cm-1": 8, "speed_km_per_s": 1.6, "lifetime_ps": 220, "percent_of_heat": 6.1}, {"branch": 2, "at": "q = (1/11, 1/11, 0)", "equivalent_wavevectors": 12, "frequency_cm-1": 12, "speed_km_per_s": 1.7, "lifetime_ps": 85, "percent_of_heat": 4.5}, {"branch": 1, "at": "q = (2/11, 1/11, 0)", "equivalent_wavevectors": 24, "frequency_cm-1": 13, "speed_km_per_s": 1.5, "lifetime_ps": 59, "percent_of_heat": 3.9}, {"branch": 1, "at": "q = (1/11, 1/11, 0)", "equivalent_wavevectors": 12, "frequency_cm-1": 7, "speed_km_per_s": 1.0, "lifetime_ps": 160, "percent_of_heat": 3.4}, {"branch": 1, "at": "q = (2/11, 1/11, 1/11)", "equivalent_wavevectors": 24, "frequency_cm-1": 14, "speed_km_per_s": 1.3, "lifetime_ps": 46, "percent_of_heat": 2.4}, {"branch": 3, "at": "q = (1/11, 0, 0)", "equivalent_wavevectors": 6, "frequency_cm-1": 13, "speed_km_per_s": 2.8, "lifetime_ps": 26, "percent_of_heat": 2.3}, {"branch": 2, "at": "q = (2/11, 1/11, 1/11)", "equivalent_wavevectors": 24, "frequency_cm-1": 15, "speed_km_per_s": 1.1, "lifetime_ps": 49, "percent_of_heat": 1.7}], "heat_capacity_weighted_anharmonic_linewidth_percent_of_frequency": 4.1, "cubic_forces_at_classical_thermal_displacements_percent_of_harmonic": 25, "four_phonon_percent_of_heat_carrying_phonons_scattering": 39, "tunnelling_percent_of_conductivity": 8}, "ground_state": {"method": "r²SCAN+rVV10", "program": "dft", "energy_above_hull_meV_per_atom": 4, "magnetic_order": "none"}, "notes_on_the_results": {"notes": ["The conductivity would be 95% higher without four-phonon scattering, and 2% lower in the relaxation-time approximation. The rise without four-phonon scattering is more than those collisions' share suggests, partly since it rests on modes with little other scattering, which are sampled coarsely.", "Our own correction for the longest sound waves, which phono3py's mesh samples poorly, gives 10% of the conductivity.", "At 300 K its phonons are strongly damped. Heat then also shifts their frequencies, which is left out, and can change the value by a third or more.", "A separate calculation of its harmonic spectrum, by frozen waves, found no imaginary mode at its own wavevectors."]}, "run_times": {"this_property": ["Drawing of randomly displaced supercells: 1 s on 4 vCPUs (AMD EPYC).", "r²SCAN+rVV10 single point, 58 runs: from 9 s (40 atoms, 4 k-points) to 51 s (40 atoms, 6 k-points) on 16 vCPUs, summing to 17 min.", "r²SCAN+rVV10 single point, 24 runs: from 16 s (24 atoms, 2×2×2 k-mesh) to 40 s (24 atoms, 9 k-points) on 4 vCPUs, summing to 9.7 min.", "r²SCAN DFPT permittivity and Born charges with their ground state (8 atoms, 128 k-points, 128-point k-mesh for the density and further k-points of its own for the field's response): 41 s on 16 vCPUs (AMD EPYC).", "phono3py and FourPhonon, phonon Boltzmann transport with three-phonon scattering and randomly sampled four-phonon processes, after a fit of force constants to given forces (8 atoms, 1,331 three-phonon q-points): 66 s on 16 vCPUs (Intel Xeon).", "Together these used 5.6 vCPU-hours."]}}